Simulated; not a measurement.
{"formula": "ScGa", "space_group": "Pm-3m", "property": "relaxed structure and formation energy", "method": {"name": "r²SCAN", "program": "dft", "known_error": "On alloys and other crystals with few anions or none in our tests, it missed measured formation enthalpies by 0.05 eV per atom and volumes by 1.5% on average. Its competing phases and elements may have used any of our builds. Put on one zero, their energies agreed within 0.13 meV per atom in nine of ten, but about one magnetic run in fifty ended in another state."}, "notes": ["A learned potential took the relaxation's first steps, and DFT finished it. No distortion of lower symmetry was looked for, except any that an order of spins or orbitals brings, so the crystal may be unstable against one.", "The hull is built from a list of measured and predicted phases of these elements, in the same method. Most of those were relaxed by a learned potential and then loosely by DFT, which in a few left the potential's cell as it was.", "In our tests the cohesive energies of 22 transition metals missed by 0.4 eV per atom on average, and a compound carries its elements' errors in proportion.", "The states at the Fermi level are averaged over about 0.1 eV.", "The formation energy is relative to hcp Sc (ferromagnetic in r²SCAN, unlike the real metal; the moments lower that metal by about 40 meV per Sc atom) and α-Ga."], "values": {"formation_energy_eV_per_atom": -0.632, "energy_above_hull_meV_per_atom": 52, "cohesive_energy_eV_per_atom": 4.07, "band_gap_eV": 0.0, "states_at_fermi_level_per_eV_per_atom": 0.39, "unenhanced_sommerfeld_coefficient_mJ_per_K2_per_mol_of_atoms": 0.93, "density_g_per_cm3": 5.11, "volume_Å3_per_atom": 18.62, "magnetic_order": "none", "dimensions_of_bonding": 3, "is_polar": false, "nearest_neighbours_Å": {"Sc–Ga": 2.89}, "neighbours": {"Sc": "8 Ga at 2.89 Å and 6 Sc at 3.34 Å", "Ga": "8 Sc at 2.89 Å and 6 Ga at 3.34 Å"}, "lowest_mixture_of_other_formulas": [{"formula": "Sc11Ga10", "space_group": "I4/mmm", "share_of_atoms": 0.84, "formation_energy_eV_per_atom": -0.647, "structure_is_from": "the Materials Project"}, {"formula": "Sc3Ga5", "space_group": "Pnma", "share_of_atoms": 0.16, "formation_energy_eV_per_atom": -0.655, "structure_is_from": "the Materials Project"}], "energy_above_that_mixture_meV_per_atom": 17}, "measured": ["Measured on ScGa (Cmcm): volume 19.98 Å³/atom (diffraction)."], "structure": {"cell": {"a": 3.339}, "sites": [["Sc", "1a", 0, 0, 0], ["Ga", "1b", 0.5, 0.5, 0.5]], "relaxed_in": "r²SCAN", "before_relaxation": {"source": "a guess, made by putting other elements into another crystal's structure, and relaxing or resizing it with learned potentials", "space_group": "Pm-3m", "cell": {"a": 3.341}, "sites": [["Sc", "1a", 0, 0, 0], ["Ga", "1b", 0.5, 0.5, 0.5]]}}, "notes_on_the_results": {"notes": ["The crystal lies 52 meV per atom above another structure of this formula, a measured one (COD 2310243) in space group Cmcm. That structure has a formation energy of −0.683 eV per atom and 19.9 Å³ per atom, and is listed with 4 atoms in its primitive cell. On its own mesh of k-points, that structure's gap is zero in r²SCAN.", "The relaxed crystal is itself among the listed phases, one built by analogy with a form of ScAl.", "No lower state came from starting with parallel or opposed spins."]}, "run_times": {"relaxation_and_ground_state": ["The learned potential PET-MAD, first guess at the structure, which DFT may not use (2 atoms): 8 s on 4 vCPUs (AMD EPYC).", "r²SCAN single point, 9 runs: from 4 s (2 atoms, 1,458 k-points, light settings) to 28 s (4 atoms, 9×9×9 k-mesh, spin-polarised, light settings) on 4 vCPUs (Intel Xeon), summing to 1.8 min.", "r²SCAN relaxation, 2 runs (2 atoms, 4 steps): 8 s (2,916 k-points) and 11 s (5,488 k-points) on 4 vCPUs (Intel Xeon).", "r²SCAN single point with band energies (2 atoms, 1,372 k-points, bands at 204 k-points): 7 s on 4 vCPUs (Intel Xeon).", "Together these used 9.3 vCPU-minutes."]}}